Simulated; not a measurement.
{"series": "A molecule breaks one of a surface atom's bonds (the etchant: HF; the surface: Ge(111), with one H on each top Ge atom; the site: 1; the bond: to *Ge (a back bond); the atom's end groups: HF₂; the atom's bonds to the solid: 1; the added atom: Ge)", "what_changes": "the proton's relay", "about": "These values are gathered from the members' own records, and the series may have further members that aren't given here. A pair of members is compared in the methods that have both. The methods disagree on it if two put it in opposite orders, each by more than any stated margin, and it's otherwise too close to tell if one is within that margin. Signs are counted likewise. A percentage is null where the mean size is within the margin. Agreement between methods doesn't show that they're right.", "quantities": [{"quantity": "the barrier from the lowest earlier minimum on the surface to the saddle, in eV", "methods_and_checks": ["Plane-wave PAW DFT on slabs in VASP 6.6.1, with no zero-point terms. A learned potential proposed the structures, r²SCAN+rVV10 converged them, and any other method is a single point on those. Where 17 saddles from the same search were set against experiments, mostly for small molecules on silicon and metals, r²SCAN+rVV10's energy from the gas was off by 0.38 eV on average (70% of their mean size), and too low in 16. Against seven measured activation energies of eliminations from silanes, halodisilanes and germanes in the gas, r²SCAN+rVV10 with zero-point terms was off by 0.18 eV on average (8%), and missed our mark on the changes between like reactions (0.28 eV off, or about 100% of their mean size). On those molecules ωB97M-V (7%) and CCSD(T) (5%) met our marks. The highest step of one atom's removal didn't predict the measured activation energies of eight whole etches of Si and SiO₂, and missed our mark. Three of those, all by halogens or their atoms, had a stage for which no path to a stable product was found, and the other five were off by 0.8 eV on average (about 80%). These checks, and any counts of repeated searches, are from calculations in our DFT code, another code. The quickest 26 of 28 steps that were searched afresh in both codes had the same sort of outcome, though in one a search found only a part of the path. Their r²SCAN+rVV10 barriers and other energies differed by a mean 0.018 eV (under 2%), and by at most 0.05 eV but for two reaction energies (0.13 and 0.28 eV), whose searches probably found different products. The other 2 weren't compared. RPBE has no dispersion term, so can put a state that dispersion binds, as it does a large adsorbed molecule, far too high. The methods' agreement is therefore also counted without it. A value “on a cluster” is a hybrid's on the slab, corrected to the named method on a cluster that is cut from it, and so isn't independent of that hybrid's."], "members": [{"member": "H₂O", "note": "Its own record lists a doubt.", "r²SCAN+rVV10": 1.66, "HSE06-D3(BJ)": 1.88, "rev-vdW-DF2": 1.62, "RPBE": 1.87, "ωB97M-V on a cluster": 1.99}, {"member": "none", "r²SCAN+rVV10": 1.77, "HSE06-D3(BJ)": 2.01, "rev-vdW-DF2": 1.74, "RPBE": 1.93, "ωB97M-V on a cluster": 2.08}], "agreement": {"margin": 0.03, "all methods but RPBE and ωB97M-V on a cluster": {"on_each_member's_sign": {"agree": 2, "disagree": 0}, "on_each_pair's_order": {"agree": 1, "disagree": 0}}, "all methods": {"on_each_member's_sign": {"agree": 2, "disagree": 0}, "on_each_pair's_order": {"agree": 1, "disagree": 0}}, "HSE06-D3(BJ) against r²SCAN+rVV10": {"on_each_member's_sign": {"agree": 2, "disagree": 0}, "on_each_pair's_order": {"agree": 1, "disagree": 0}, "mean_difference": 0.23, "mean_absolute_difference_as_percent_of_the_mean_size": 13.4, "mean_absolute_difference_in_changes_between_members_as_percent_of_their_mean_size": 18.2}, "rev-vdW-DF2 against r²SCAN+rVV10": {"on_each_member's_sign": {"agree": 2, "disagree": 0}, "on_each_pair's_order": {"agree": 1, "disagree": 0}, "mean_difference": -0.035, "mean_absolute_difference_as_percent_of_the_mean_size": 2.0, "mean_absolute_difference_in_changes_between_members_as_percent_of_their_mean_size": 9.1}, "RPBE against r²SCAN+rVV10": {"on_each_member's_sign": {"agree": 2, "disagree": 0}, "on_each_pair's_order": {"agree": 1, "disagree": 0}, "mean_difference": 0.185, "mean_absolute_difference_as_percent_of_the_mean_size": 10.8, "mean_absolute_difference_in_changes_between_members_as_percent_of_their_mean_size": 45.5}, "ωB97M-V on a cluster against r²SCAN+rVV10": {"on_each_member's_sign": {"agree": 2, "disagree": 0}, "on_each_pair's_order": {"agree": 1, "disagree": 0}, "mean_difference": 0.32, "mean_absolute_difference_as_percent_of_the_mean_size": 18.7, "mean_absolute_difference_in_changes_between_members_as_percent_of_their_mean_size": 18.2}}}, {"quantity": "the largest rise on the whole way from the reactants to the products, any desorption included, in eV", "methods_and_checks": ["Plane-wave PAW DFT on slabs in VASP 6.6.1, with no zero-point terms. A learned potential proposed the structures, r²SCAN+rVV10 converged them, and any other method is a single point on those. Where 17 saddles from the same search were set against experiments, mostly for small molecules on silicon and metals, r²SCAN+rVV10's energy from the gas was off by 0.38 eV on average (70% of their mean size), and too low in 16. Against seven measured activation energies of eliminations from silanes, halodisilanes and germanes in the gas, r²SCAN+rVV10 with zero-point terms was off by 0.18 eV on average (8%), and missed our mark on the changes between like reactions (0.28 eV off, or about 100% of their mean size). On those molecules ωB97M-V (7%) and CCSD(T) (5%) met our marks. The highest step of one atom's removal didn't predict the measured activation energies of eight whole etches of Si and SiO₂, and missed our mark. Three of those, all by halogens or their atoms, had a stage for which no path to a stable product was found, and the other five were off by 0.8 eV on average (about 80%). These checks, and any counts of repeated searches, are from calculations in our DFT code, another code. The quickest 26 of 28 steps that were searched afresh in both codes had the same sort of outcome, though in one a search found only a part of the path. Their r²SCAN+rVV10 barriers and other energies differed by a mean 0.018 eV (under 2%), and by at most 0.05 eV but for two reaction energies (0.13 and 0.28 eV), whose searches probably found different products. The other 2 weren't compared. RPBE has no dispersion term, so can put a state that dispersion binds, as it does a large adsorbed molecule, far too high. The methods' agreement is therefore also counted without it. A value “on a cluster” is a hybrid's on the slab, corrected to the named method on a cluster that is cut from it, and so isn't independent of that hybrid's."], "members": [{"member": "H₂O", "note": "Its own record lists a doubt.", "r²SCAN+rVV10": 1.66, "HSE06-D3(BJ)": 1.88, "rev-vdW-DF2": 1.62, "RPBE": 1.87, "ωB97M-V on a cluster": 1.99}, {"member": "none", "r²SCAN+rVV10": 1.77, "HSE06-D3(BJ)": 2.01, "rev-vdW-DF2": 1.74, "RPBE": 1.93, "ωB97M-V on a cluster": 2.08}], "agreement": {"margin": 0.03, "all methods but RPBE and ωB97M-V on a cluster": {"on_each_member's_sign": {"agree": 2, "disagree": 0}, "on_each_pair's_order": {"agree": 1, "disagree": 0}}, "all methods": {"on_each_member's_sign": {"agree": 2, "disagree": 0}, "on_each_pair's_order": {"agree": 1, "disagree": 0}}, "HSE06-D3(BJ) against r²SCAN+rVV10": {"on_each_member's_sign": {"agree": 2, "disagree": 0}, "on_each_pair's_order": {"agree": 1, "disagree": 0}, "mean_difference": 0.23, "mean_absolute_difference_as_percent_of_the_mean_size": 13.4, "mean_absolute_difference_in_changes_between_members_as_percent_of_their_mean_size": 18.2}, "rev-vdW-DF2 against r²SCAN+rVV10": {"on_each_member's_sign": {"agree": 2, "disagree": 0}, "on_each_pair's_order": {"agree": 1, "disagree": 0}, "mean_difference": -0.035, "mean_absolute_difference_as_percent_of_the_mean_size": 2.0, "mean_absolute_difference_in_changes_between_members_as_percent_of_their_mean_size": 9.1}, "RPBE against r²SCAN+rVV10": {"on_each_member's_sign": {"agree": 2, "disagree": 0}, "on_each_pair's_order": {"agree": 1, "disagree": 0}, "mean_difference": 0.185, "mean_absolute_difference_as_percent_of_the_mean_size": 10.8, "mean_absolute_difference_in_changes_between_members_as_percent_of_their_mean_size": 45.5}, "ωB97M-V on a cluster against r²SCAN+rVV10": {"on_each_member's_sign": {"agree": 2, "disagree": 0}, "on_each_pair's_order": {"agree": 1, "disagree": 0}, "mean_difference": 0.32, "mean_absolute_difference_as_percent_of_the_mean_size": 18.7, "mean_absolute_difference_in_changes_between_members_as_percent_of_their_mean_size": 18.2}}}, {"quantity": "the saddle's energy from the gas, in eV", "methods_and_checks": ["Plane-wave PAW DFT on slabs in VASP 6.6.1, with no zero-point terms. A learned potential proposed the structures, r²SCAN+rVV10 converged them, and any other method is a single point on those. Where 17 saddles from the same search were set against experiments, mostly for small molecules on silicon and metals, r²SCAN+rVV10's energy from the gas was off by 0.38 eV on average (70% of their mean size), and too low in 16. Against seven measured activation energies of eliminations from silanes, halodisilanes and germanes in the gas, r²SCAN+rVV10 with zero-point terms was off by 0.18 eV on average (8%), and missed our mark on the changes between like reactions (0.28 eV off, or about 100% of their mean size). On those molecules ωB97M-V (7%) and CCSD(T) (5%) met our marks. The highest step of one atom's removal didn't predict the measured activation energies of eight whole etches of Si and SiO₂, and missed our mark. Three of those, all by halogens or their atoms, had a stage for which no path to a stable product was found, and the other five were off by 0.8 eV on average (about 80%). These checks, and any counts of repeated searches, are from calculations in our DFT code, another code. The quickest 26 of 28 steps that were searched afresh in both codes had the same sort of outcome, though in one a search found only a part of the path. Their r²SCAN+rVV10 barriers and other energies differed by a mean 0.018 eV (under 2%), and by at most 0.05 eV but for two reaction energies (0.13 and 0.28 eV), whose searches probably found different products. The other 2 weren't compared. RPBE has no dispersion term, so can put a state that dispersion binds, as it does a large adsorbed molecule, far too high. The methods' agreement is therefore also counted without it. A value “on a cluster” is a hybrid's on the slab, corrected to the named method on a cluster that is cut from it, and so isn't independent of that hybrid's."], "members": [{"member": "H₂O", "note": "Its own record lists a doubt.", "r²SCAN+rVV10": 0.63, "HSE06-D3(BJ)": 1.04, "rev-vdW-DF2": 0.73, "RPBE": 1.64, "ωB97M-V on a cluster": 1.13}, {"member": "none", "r²SCAN+rVV10": 1.39, "HSE06-D3(BJ)": 1.67, "rev-vdW-DF2": 1.4, "RPBE": 1.79, "ωB97M-V on a cluster": 1.74}], "agreement": {"margin": 0.03, "all methods but RPBE and ωB97M-V on a cluster": {"on_each_member's_sign": {"agree": 2, "disagree": 0}, "on_each_pair's_order": {"agree": 1, "disagree": 0}}, "all methods": {"on_each_member's_sign": {"agree": 2, "disagree": 0}, "on_each_pair's_order": {"agree": 1, "disagree": 0}}, "HSE06-D3(BJ) against r²SCAN+rVV10": {"on_each_member's_sign": {"agree": 2, "disagree": 0}, "on_each_pair's_order": {"agree": 1, "disagree": 0}, "mean_difference": 0.345, "mean_absolute_difference_as_percent_of_the_mean_size": 34.2, "mean_absolute_difference_in_changes_between_members_as_percent_of_their_mean_size": 17.1}, "rev-vdW-DF2 against r²SCAN+rVV10": {"on_each_member's_sign": {"agree": 2, "disagree": 0}, "on_each_pair's_order": {"agree": 1, "disagree": 0}, "mean_difference": 0.055, "mean_absolute_difference_as_percent_of_the_mean_size": 5.4, "mean_absolute_difference_in_changes_between_members_as_percent_of_their_mean_size": 11.8}, "RPBE against r²SCAN+rVV10": {"on_each_member's_sign": {"agree": 2, "disagree": 0}, "on_each_pair's_order": {"agree": 1, "disagree": 0}, "mean_difference": 0.705, "mean_absolute_difference_as_percent_of_the_mean_size": 69.8, "mean_absolute_difference_in_changes_between_members_as_percent_of_their_mean_size": 80.3}, "ωB97M-V on a cluster against r²SCAN+rVV10": {"on_each_member's_sign": {"agree": 2, "disagree": 0}, "on_each_pair's_order": {"agree": 1, "disagree": 0}, "mean_difference": 0.425, "mean_absolute_difference_as_percent_of_the_mean_size": 42.1, "mean_absolute_difference_in_changes_between_members_as_percent_of_their_mean_size": 19.7}}}, {"quantity": "the adsorption energy, in eV", "methods_and_checks": ["Plane-wave PAW DFT on slabs in VASP 6.6.1, with no zero-point terms. A learned potential proposed the structures, r²SCAN+rVV10 converged them, and any other method is a single point on those. Where 17 saddles from the same search were set against experiments, mostly for small molecules on silicon and metals, r²SCAN+rVV10's energy from the gas was off by 0.38 eV on average (70% of their mean size), and too low in 16. Against seven measured activation energies of eliminations from silanes, halodisilanes and germanes in the gas, r²SCAN+rVV10 with zero-point terms was off by 0.18 eV on average (8%), and missed our mark on the changes between like reactions (0.28 eV off, or about 100% of their mean size). On those molecules ωB97M-V (7%) and CCSD(T) (5%) met our marks. The highest step of one atom's removal didn't predict the measured activation energies of eight whole etches of Si and SiO₂, and missed our mark. Three of those, all by halogens or their atoms, had a stage for which no path to a stable product was found, and the other five were off by 0.8 eV on average (about 80%). These checks, and any counts of repeated searches, are from calculations in our DFT code, another code. The quickest 26 of 28 steps that were searched afresh in both codes had the same sort of outcome, though in one a search found only a part of the path. Their r²SCAN+rVV10 barriers and other energies differed by a mean 0.018 eV (under 2%), and by at most 0.05 eV but for two reaction energies (0.13 and 0.28 eV), whose searches probably found different products. The other 2 weren't compared. RPBE has no dispersion term, so can put a state that dispersion binds, as it does a large adsorbed molecule, far too high. The methods' agreement is therefore also counted without it. A value “on a cluster” is a hybrid's on the slab, corrected to the named method on a cluster that is cut from it, and so isn't independent of that hybrid's."], "members": [{"member": "H₂O", "note": "Its own record lists a doubt.", "r²SCAN+rVV10": -1.03, "HSE06-D3(BJ)": -0.84, "rev-vdW-DF2": -0.89, "RPBE": -0.23, "ωB97M-V on a cluster": -0.86}, {"member": "none", "r²SCAN+rVV10": -0.38, "HSE06-D3(BJ)": -0.34, "rev-vdW-DF2": -0.34, "RPBE": -0.14, "ωB97M-V on a cluster": -0.33}], "agreement": {"margin": 0.03, "all methods but RPBE and ωB97M-V on a cluster": {"on_each_member's_sign": {"agree": 2, "disagree": 0}, "on_each_pair's_order": {"agree": 1, "disagree": 0}}, "all methods": {"on_each_member's_sign": {"agree": 2, "disagree": 0}, "on_each_pair's_order": {"agree": 1, "disagree": 0}}, "HSE06-D3(BJ) against r²SCAN+rVV10": {"on_each_member's_sign": {"agree": 2, "disagree": 0}, "on_each_pair's_order": {"agree": 1, "disagree": 0}, "mean_difference": 0.115, "mean_absolute_difference_as_percent_of_the_mean_size": 16.3, "mean_absolute_difference_in_changes_between_members_as_percent_of_their_mean_size": 23.1}, "rev-vdW-DF2 against r²SCAN+rVV10": {"on_each_member's_sign": {"agree": 2, "disagree": 0}, "on_each_pair's_order": {"agree": 1, "disagree": 0}, "mean_difference": 0.09, "mean_absolute_difference_as_percent_of_the_mean_size": 12.8, "mean_absolute_difference_in_changes_between_members_as_percent_of_their_mean_size": 15.4}, "RPBE against r²SCAN+rVV10": {"on_each_member's_sign": {"agree": 2, "disagree": 0}, "on_each_pair's_order": {"agree": 1, "disagree": 0}, "mean_difference": 0.52, "mean_absolute_difference_as_percent_of_the_mean_size": 73.8, "mean_absolute_difference_in_changes_between_members_as_percent_of_their_mean_size": 86.2}, "ωB97M-V on a cluster against r²SCAN+rVV10": {"on_each_member's_sign": {"agree": 2, "disagree": 0}, "on_each_pair's_order": {"agree": 1, "disagree": 0}, "mean_difference": 0.11, "mean_absolute_difference_as_percent_of_the_mean_size": 15.6, "mean_absolute_difference_in_changes_between_members_as_percent_of_their_mean_size": 18.5}}}, {"quantity": "the reaction energy, in eV", "methods_and_checks": ["Plane-wave PAW DFT on slabs in VASP 6.6.1, with no zero-point terms. A learned potential proposed the structures, r²SCAN+rVV10 converged them, and any other method is a single point on those. Where 17 saddles from the same search were set against experiments, mostly for small molecules on silicon and metals, r²SCAN+rVV10's energy from the gas was off by 0.38 eV on average (70% of their mean size), and too low in 16. Against seven measured activation energies of eliminations from silanes, halodisilanes and germanes in the gas, r²SCAN+rVV10 with zero-point terms was off by 0.18 eV on average (8%), and missed our mark on the changes between like reactions (0.28 eV off, or about 100% of their mean size). On those molecules ωB97M-V (7%) and CCSD(T) (5%) met our marks. The highest step of one atom's removal didn't predict the measured activation energies of eight whole etches of Si and SiO₂, and missed our mark. Three of those, all by halogens or their atoms, had a stage for which no path to a stable product was found, and the other five were off by 0.8 eV on average (about 80%). These checks, and any counts of repeated searches, are from calculations in our DFT code, another code. The quickest 26 of 28 steps that were searched afresh in both codes had the same sort of outcome, though in one a search found only a part of the path. Their r²SCAN+rVV10 barriers and other energies differed by a mean 0.018 eV (under 2%), and by at most 0.05 eV but for two reaction energies (0.13 and 0.28 eV), whose searches probably found different products. The other 2 weren't compared. RPBE has no dispersion term, so can put a state that dispersion binds, as it does a large adsorbed molecule, far too high. The methods' agreement is therefore also counted without it. A value “on a cluster” is a hybrid's on the slab, corrected to the named method on a cluster that is cut from it, and so isn't independent of that hybrid's. A relay comes back unchanged, so it can't change this energy. Any differences here only show which forms of the surface and the product each case's search found."], "members": [{"member": "H₂O", "note": "Its own record lists a doubt.", "r²SCAN+rVV10": 0.08, "HSE06-D3(BJ)": 0.25, "rev-vdW-DF2": 0.15, "RPBE": -0.14, "ωB97M-V on a cluster": 0.1}, {"member": "none", "r²SCAN+rVV10": 0.08, "HSE06-D3(BJ)": 0.24, "rev-vdW-DF2": 0.16, "RPBE": -0.12, "ωB97M-V on a cluster": 0.1}], "agreement": {"margin": 0.03, "all methods but RPBE and ωB97M-V on a cluster": {"on_each_member's_sign": {"agree": 2, "disagree": 0}, "on_each_pair's_order": {"agree": 0, "disagree": 0, "too_close_to_tell": 1}}, "all methods": {"on_each_member's_sign": {"agree": 0, "disagree": 2}, "on_each_pair's_order": {"agree": 0, "disagree": 0, "too_close_to_tell": 1}}, "HSE06-D3(BJ) against r²SCAN+rVV10": {"on_each_member's_sign": {"agree": 2, "disagree": 0}, "on_each_pair's_order": {"agree": 0, "disagree": 0, "too_close_to_tell": 1}, "mean_difference": 0.165, "mean_absolute_difference_as_percent_of_the_mean_size": 206.2, "mean_absolute_difference_in_changes_between_members_as_percent_of_their_mean_size": null}, "rev-vdW-DF2 against r²SCAN+rVV10": {"on_each_member's_sign": {"agree": 2, "disagree": 0}, "on_each_pair's_order": {"agree": 0, "disagree": 0, "too_close_to_tell": 1}, "mean_difference": 0.075, "mean_absolute_difference_as_percent_of_the_mean_size": 93.8, "mean_absolute_difference_in_changes_between_members_as_percent_of_their_mean_size": null}, "RPBE against r²SCAN+rVV10": {"on_each_member's_sign": {"agree": 0, "disagree": 2}, "on_each_pair's_order": {"agree": 0, "disagree": 0, "too_close_to_tell": 1}, "mean_difference": -0.21, "mean_absolute_difference_as_percent_of_the_mean_size": 262.5, "mean_absolute_difference_in_changes_between_members_as_percent_of_their_mean_size": null}, "ωB97M-V on a cluster against r²SCAN+rVV10": {"on_each_member's_sign": {"agree": 2, "disagree": 0}, "on_each_pair's_order": {"agree": 0, "disagree": 0, "too_close_to_tell": 1}, "mean_difference": 0.02, "mean_absolute_difference_as_percent_of_the_mean_size": 25.0, "mean_absolute_difference_in_changes_between_members_as_percent_of_their_mean_size": null}}}]}